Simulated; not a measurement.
{"formula": "TlAgTe2", "space_group": "I-4m2", "property": "the band gap in LAK, TASK, mTASK or HLE17, semilocal stand-ins for a hybrid", "method": {"name": "a meta-GGA made for gaps, starting from the crystal as relaxed in r²SCAN+rVV10", "program": "VASP 6.6.1", "settings": {"functional": "LAK"}, "run_in": "LAK", "in_general": "Each meta-GGA is self-consistent on the ground state's structure and magnetic order, without spin–orbit coupling. In our tests against measured gaps, mean errors for s–p semiconductors and wide-gap insulators were: TASK +0.1 and −0.5 eV, mTASK +0.4 and +0.5, LAK −0.2 and −2.4, HLE17 −0.3 and −1.7, and r²SCAN −0.6 and −2.5. All were low for oxides with empty d shells, and TASK averaged −0.7 in oxides and fluorides. VASP gives the levels, and our own scripts find the band edges. Any check in GPAW calls Libxc through a wrapper of our own for LAK and HLE17, and makes some of its PAW files afresh."}, "caution": "Some of these results are doubtful; see the notes after them.", "values": {"band_gap_in_LAK_in_eV": 0, "excess_of_the_least_direct_gap_over_the_band_gap_in_LAK_in_eV": null}, "structure": {"cell": {"a": 3.516, "c": 18.803}, "sites": [["Tl", "2a", 0, 0, 0], ["Ag", "2c", 0, 0.5, 0.25], ["Te", "4e", 0, 0, 0.3653]], "relaxed_in": "r²SCAN+rVV10", "starting_structure": "a calculated one from the Materials Project"}, "notes_on_the_results": {"notes": ["Band gap in LAK, by VASP, on the structure that r²SCAN+rVV10 gave: none, so it is a metal. It was run without spin, as the ground state has no moments, so a gap that needs moments, as a Mott insulator's does, would be missed.", "Band gap in r²SCAN+rVV10 itself, by our DFT code in the ground state: none, so it is a metal."], "on_the_method": {"caveats": ["This structure dates from 1964 and is doubtful: its published cell changes greatly when it is relaxed."]}}, "run_times": {"this_calculation": ["VASP, LAK ground state and band-edge search (4 atoms, 243 k-points): 1.9 min on 16 vCPUs (AMD EPYC)."]}}